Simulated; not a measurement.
{"series": "The size of Ta on a site of Al in metals", "what_changes": "the host", "about": "These values are gathered from the members' own records, and the series may have further members that aren't given here. A pair of members is compared in the methods that have both. The methods disagree on it if two put it in opposite orders, each by more than any stated margin, and it's otherwise too close to tell if one is within that margin. Signs are counted likewise. A percentage is null where the mean size is within the margin. Agreement between methods doesn't show that they're right.", "quantities": [{"quantity": "the relaxation volume, in Å³", "methods_and_checks": ["Plane-wave PAW DFT, from supercells' stresses, with each method on its own lattice. On about 4×4×4 k-points the main method (PBEsol, or RPBE in Fe, Co and Ni) missed 63 measured volumes of solutes and vacancies in elemental metals by just over 25% of their mean size on average, with every clear sign right, which narrowly fails a mark that was set beforehand. It was worst in iron and for both vacancies that were checked, whose contractions came out about twice the measured ones. No compound was checked. The series' departures from straight lines depend on the k-mesh, and are unsure."], "members": [{"member": "B2 NiAl", "PBEsol": 6.5, "r²SCAN": 6.9, "RPBE": 6.8}, {"member": "B2 RuAl", "PBEsol": 4.9, "r²SCAN": 5.2, "RPBE": 5.1}, {"member": "L1₂ Al3Sc", "PBEsol": 6.4, "r²SCAN": 6.9, "RPBE": 7.1}, {"member": "θ-phase CuAl2", "PBEsol": -0.1, "r²SCAN": 0.8, "RPBE": -0.2}], "agreement": {"margin": 0.7, "all methods": {"on_each_member's_sign": {"agree": 3, "disagree": 0, "too_close_to_tell": 1}, "on_each_pair's_order": {"agree": 5, "disagree": 0, "too_close_to_tell": 1}}, "r²SCAN against PBEsol": {"on_each_member's_sign": {"agree": 3, "disagree": 0, "too_close_to_tell": 1}, "on_each_pair's_order": {"agree": 5, "disagree": 0, "too_close_to_tell": 1}, "mean_difference": 0.525, "mean_absolute_difference_as_percent_of_the_mean_size": 11.7, "mean_absolute_difference_in_changes_between_members_as_percent_of_their_mean_size": 8.9}, "RPBE against PBEsol": {"on_each_member's_sign": {"agree": 3, "disagree": 0, "too_close_to_tell": 1}, "on_each_pair's_order": {"agree": 5, "disagree": 0, "too_close_to_tell": 1}, "mean_difference": 0.275, "mean_absolute_difference_as_percent_of_the_mean_size": 7.3, "mean_absolute_difference_in_changes_between_members_as_percent_of_their_mean_size": 11.7}}}]}